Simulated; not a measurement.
{"formula": "Rh2AgZn3", "space_group": "P4/mmm", "property": "plasma frequency and Fermi velocity", "method": {"name": "r²SCAN", "program": "The DFT code and BoltzTraP2 26.3.1", "known_error": "In our tests on 28 metals, its plasma frequencies missed the measured ones by 13% in the median and were mostly too high, most of all in the magnets Fe and FeSn, at 1.7 and 2.6 times the measured."}, "notes": ["BoltzTraP2 interpolated the bands from 216 irreducible k-points. The sums over the Fermi surface are at 300 K, without spin–orbit coupling. The plasma frequency is Drude's, unscreened. All electrons are taken to have one mean free path λ, which isn't calculated. Correlations that make electrons heavier are left out."], "structure": {"cell": {"a": 3.062, "c": 8.955}, "sites": [["Rh", "2g", 0, 0, 0.3356], ["Ag", "1a", 0, 0, 0], ["Zn", "1d", 0.5, 0.5, 0.5], ["Zn", "2h", 0.5, 0.5, 0.1868]], "relaxed_in": "r²SCAN", "starting_structure": "a calculated one from the Alexandria database"}, "values": {"plasma_frequency_eV": 5.36, "rms_fermi_velocity_1e5_m_per_s": 8.18, "resistivity_times_mean_free_path_1e-16_ohm_m2": 14.5, "lowest_plasma_frequency_eV": 4.61, "highest_plasma_frequency_eV": 5.69, "resistivity_times_mean_free_path_along_best_axis_1e-16_ohm_m2": 12.4, "resistivity_times_mean_free_path_along_worst_axis_1e-16_ohm_m2": 21.8}, "ground_state": {"method": "r²SCAN", "program": "dft", "energy_above_hull_meV_per_atom": 20, "magnetic_order": "none"}, "notes_on_the_results": {"notes": ["The plasma frequency is 5.69 eV in the ab plane and 4.61 along c, with a root mean square of 5.36. On their own k-mesh, these sums have 0.23 states per eV and atom at the Fermi level.", "The resistivity times λ is 12.4 × 10⁻¹⁶ Ω m² in the ab plane and 21.8 along c, with a harmonic mean of 14.5.", "The remaining notes are on the crystal's structure and ground state.", "The crystal lies 20 meV per atom above another structure of this formula, one from Alexandria in space group Cmmm."]}, "run_times": {"this_property": ["r²SCAN single point with band energies, 3 runs (6 atoms, 486 k-points): from 12 s (bands at 98 k-points) to 30 s (bands at 320 k-points) on 4 vCPUs (Intel Xeon), summing to 59 s.", "BoltzTraP2, band interpolation and Boltzmann transport, 2 runs (6 atoms, 7 bands): 10 s (98 irreducible k-points) and 11 s (216 irreducible k-points) on 4 vCPUs (AMD EPYC).", "Together these used 5.3 vCPU-minutes."]}}